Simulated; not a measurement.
{"formula": "Ca4LaO(BO3)3", "space_group": "Cm", "property": "point defect", "of": {"defect": "N on O's site", "site": ["O", "4b", 0.322, 0.2707, 0.9453]}, "method": {"name": "DD-RSH-CAM supercell at one k-point, with the atoms held where r²SCAN left them after a search in PBEsol, and corrected for its size", "program": "VASP 6.6.1, with our DFT code for the band gap and the permittivities, and pydefect 0.10.1 for the correction", "known_error": "Four deep acceptors' levels were 0.4 to 1.2 eV deeper than measured."}, "notes": ["VASP then ran DD-RSH-CAM on four of the defect's structures and on the perfect cell, with the atoms held. Those are the states that were stable in r²SCAN or might become so, and the hybrid hasn't tested any other charge. The valence-band top is the perfect cell's highest level, moved by r²SCAN's step from its k-point to the true top, and the gap of 8.1 eV is DD-RSH-CAM's by our DFT code. DD-RSH-CAM's share of exact exchange falls from 100% at short range to 33% at long range, which is the inverse of the crystal's electronic permittivity, and is half way between at 0.3 Å.", "Only the nearest neighbours are listed, so longer bonds may be left out.", "The remaining notes are on the crystal's structure and ground state.", "The gap in r²SCAN is typically 20 to 30% too narrow, by our tests."], "caution": "Some of these results are doubtful; see the notes after them.", "structure": {"cell": {"a": 8.147, "b": 16.047, "c": 3.628, "beta": 101.4}, "sites": [["Ca", "4b", 0, 0.1144, 0], ["Ca", "4b", 0.1287, 0.3186, 0.3381], ["La", "2a", 0.3532, 0, 0.6652], ["B", "2a", 0.7412, 0, 0.3764], ["B", "4b", 0.3128, 0.1958, 0.7578], ["O", "2a", 0.1734, 0, 0.0818], ["O", "2a", 0.5683, 0, 0.279], ["O", "4b", 0.1601, 0.1687, 0.5588], ["O", "4b", 0.322, 0.2707, 0.9453], ["O", "4b", 0.326, 0.4252, 0.4247], ["O", "4b", 0.4554, 0.1485, 0.7631]], "relaxed_in": "r²SCAN", "starting_structure": "a measured one from the Crystallography Open Database"}, "values": {"host_band_gap_eV": 8.05, "stable_charges": [2, 1, 0, -1], "transition_levels": [{"charges": "+2/+1", "above_valence_band_eV": 0.53, "below_conduction_band_eV": 7.53}, {"charges": "+1/0", "above_valence_band_eV": 2.04, "below_conduction_band_eV": 6.01}, {"charges": "0/-1", "above_valence_band_eV": 4.23, "below_conduction_band_eV": 3.82}]}, "ground_state": {"method": "r²SCAN", "program": "our DFT code", "energy_above_hull_meV_per_atom": 1, "magnetic_order": "none"}, "notes_on_the_results": {"notes": ["Charges from +3 to −1 were calculated, in a supercell of 72 atoms whose images lie 9.8 Å apart. There, at one mean-value k-point, away from Γ, VASP relaxed 16 defect structures with PBEsol, and then, with r²SCAN, the best at each charge that the defect held. A relaxation stops, often at its first step in the second functional, once it is predicted to gain under 4 meV more in the first or 8 meV in the second, and that gain is counted. One that runs out of steps may have up to 50 meV left. The size correction (after Kumagai and Oba) uses a static permittivity of 8.8 to 14.7 by axis. Of three sites it is on the one that is lowest at a charge of −1, by 0.32 and 0.65 eV in PBEsol. Its other charges were started only there, and on another site its levels may differ. Of the six sites that O has, only three were calculated.", "As the Fermi level rises through the gap, the defect's charge goes from +2 to +1, then 0, then −1. (+2/+1) lies 0.53 eV above the valence-band top and 7.53 eV below the conduction-band bottom. (+1/0) lies 2.04 eV above the valence-band top and 6.01 eV below the conduction-band bottom. (0/−1) lies 4.23 eV above the valence-band top and 3.82 eV below the conduction-band bottom.", "Counting from the valence-band top, the study from r²SCAN's energies, in HSE06's gap of 6.1 eV, has (+1/0) at 0.72 eV; (0/−1) at 2.52 eV. That puts (+1/0) 5.34 eV and (0/−1) 3.54 eV below HSE06's conduction-band bottom.", "At a charge of −1, it has 1 B at 1.40 Å, where O had 1 B at 1.37 Å. At a charge of 0, with one unpaired electron and 79% of the atoms' spin on one N, it has 1 B at 1.42 Å, where O had 1 B at 1.37 Å. At a charge of +1, it has 1 B at 1.39 Å, where O had 1 B at 1.37 Å, and lies 0.4 Å off the site. At a charge of +2, with one unpaired electron and 75% of the atoms' spin on two O, it has 1 B at 1.39 Å, where O had 1 B at 1.37 Å, and lies 0.5 Å off the site.", "At a charge of +2, DD-RSH-CAM leaves a force of 2.8 eV/Å, net of any in the perfect cell, on an atom, so that state might gain up to some tenths of an eV by relaxing.", "Much of the conduction-band bottom lies on La, whose 4f levels r²SCAN misplaces, so the defect's levels are less sure than usual.", "In the study in r²SCAN, the last hole at a charge of +2 and +1 is bound hardly more deeply, if at all, than one that traps itself in the perfect crystal, which gains 0.88 eV with its self-interaction avoided. So it may belong or pass to the host, and those charges may not be stable. In our tests on nine oxides of Zn, Cd or main-group metals, DD-RSH-CAM's gap was always wider than the measured one, by 0.7 eV on average. So this gap may be too wide, and levels may lie nearer one edge or both than is given."]}, "run_times": {"this_property": ["Our DFT code, r²SCAN DFPT permittivity and Born charges with their ground state (18 atoms, 48 k-points, further k-points of its own for the field's response): 12 s on 16 vCPUs (AMD EPYC).", "Our DFT code, RPA@r²SCAN dielectric matrix at one q-point with its ground state (18 atoms, 3 k-points, 970 empty bands, 150 eV screening cutoff): 27 s on 16 vCPUs (AMD EPYC).", "Our DFT code, DD-RSH-CAM single point (18 atoms, 24 k-points): 61 s on 16 vCPUs (AMD EPYC).", "Our DFT code, r²SCAN single point (18 atoms, 48 k-points): 15 s on 4 vCPUs (AMD EPYC).", "Our DFT code, HSE06 single point (18 atoms, 24 k-points): 41 s on 16 vCPUs (AMD EPYC).", "Our DFT code, r²SCAN single point with band energies (18 atoms, 81 k-points, bands at 4 k-points): 18 s on 4 vCPUs (AMD EPYC).", "Our DFT code, r²SCAN DFPT Γ-point phonons, permittivity and Born charges with their ground state (18 atoms, 48 k-points, further k-points of its own for the field's response): 48 s on 16 vCPUs (AMD EPYC).", "pydefect, finite-size charge corrections, 19 runs: 2 to 3 s each on 4 vCPUs, summing to 49 s.", "Its runs, timed or not, include those on the perfect crystal, and the semilocal search for the defect's structures."]}}